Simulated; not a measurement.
{"formula": "SrBiO3", "space_group": "R3", "property": "spontaneous polarisation and its reversal", "method": {"name": "r²SCAN, with a search for a non-polar structure from which the Berry phase could be followed, at 0 K", "program": "The DFT code, with our own scripts for that search", "known_error": "In our tests on eight crystals a second program repeated the reference's energy within about 4 meV per atom, but those references all had sound paths to their crystals, and lay less than 200 meV per atom above them."}, "notes": ["The reference was relaxed with its symmetry held, and is given with its own axes, origin and order of sites.", "The search went on to far references, which take a large shear, or a shift of over 1.2 Å for some atom or 0.56 Å as a root mean square.", "Of six far references that were found, DFT was given only the two that a learned potential, PET-OMat, chose after relaxing each itself. No value here is the potential's.", "The values leave out spin–orbit coupling.", "The remaining notes are on the crystal's structure and ground state.", "The gap in r²SCAN is typically 20 to 30% too narrow, by our tests."], "caution": "Some of these results are doubtful; see the notes after them.", "values": {"spontaneous_polarisation_μC_per_cm2": null, "switching_barrier_upper_bound_meV_per_atom": null, "polar_well_depth_upper_bound_meV_per_atom": null, "ideal_switching_field_upper_bound_MV_per_cm": null, "reference_energy_above_the_crystal_meV_per_atom": 54.3, "reference_structure": {"space_group": "R-3", "cell": {"a": 6.039, "c": 15.796}, "sites": [["Sr", "6c", 0, 0, 0.1332], ["Bi", "6c", 0, 0, 0.35], ["O", "18f", 0.0303, 0.3002, 0.2584]]}}, "structure": {"cell": {"a": 6.001, "c": 15.801}, "sites": [["Sr", "3a", 0, 0, 0], ["Sr", "3a", 0, 0, 0.2686], ["Bi", "3a", 0, 0, 0.4842], ["Bi", "3a", 0, 0, 0.7834], ["O", "9b", 0.0628, 0.388, 0.066], ["O", "9b", 0.068, 0.7305, 0.55]], "relaxed_in": "r²SCAN", "starting_structure": "a calculated one from the Alexandria database"}, "ground_state": {"method": "r²SCAN", "program": "dft", "energy_above_hull_meV_per_atom": 39, "magnetic_order": "none"}, "notes_on_the_results": {"notes": ["No polarisation or barrier is given. The reference is a non-polar structure halfway to the reversed crystal, but it has no gap, or one under 0.15 eV, in r²SCAN (whose gaps are usually too narrow). Each atom is taken straight to a nearby place of its kind in the reversed copy, so routes on which a group turns far, and most on which layers slide, aren't tried.", "With no path to it, a reference this high says little of how firmly the crystal is polar, and no depth is given for the polar well.", "A far one, in space group R32, lies 74.4 meV per atom above the crystal. It gives no polarisation, since it has no gap, or one under 0.15 eV, in r²SCAN (whose gaps are usually too narrow).", "A far one, in space group R32, lies 186 meV per atom above the crystal. It gives no polarisation, since it has no gap, or one under 0.15 eV, in r²SCAN (whose gaps are usually too narrow).", "The remaining notes are on the crystal's structure and ground state.", "The crystal lies 39 meV per atom above another structure of this formula, a measured one (COD 1008815) in space group P2_1/c."]}, "run_times": {"this_property": ["r²SCAN relaxation, 4 runs (10 atoms): from 12 s (4×4×4 k-mesh, 6 steps) to 28 s (4×4×4 k-mesh, 9 steps) on 4 vCPUs (AMD EPYC), summing to 74 s.", "r²SCAN relaxation, 2 runs (10 atoms): 6 s (5×5×5 k-mesh, 2 steps) and 10 s (6×6×6 k-mesh, 4 steps) on 16 vCPUs (AMD EPYC).", "r²SCAN single point, 4 runs (10 atoms): from 15 s (6×6×6 k-mesh) to 20 s (8×8×8 k-mesh) on 4 vCPUs (AMD EPYC), summing to 69 s.", "r²SCAN single point with band energies, 4 runs (10 atoms): from 12 s (5×5×5 k-mesh, bands at 147 k-points) to 25 s (162 k-points, bands at 528 k-points) on 16 vCPUs (AMD EPYC), summing to 72 s.", "r²SCAN single point with band energies, 9 runs (10 atoms): from 9 s (5×5×5 k-mesh, bands at 30 k-points) to 34 s (162 k-points, bands at 102 k-points) on 4 vCPUs (AMD EPYC), summing to 2.8 min.", "The learned potential PET-OMat, screening of polarisation-switching paths (10 atoms, 6 paths): 21 s on 4 vCPUs (Intel Xeon).", "Together these used 45 vCPU-minutes."]}}